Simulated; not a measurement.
{"material": "amorphous Ga₁₈As₆Te₇₆", "nominal_atomic_percent": {"As": 6.0, "Ga": 18.0, "Te": 76.0}, "how_its_cells_were_made": "A learned potential (a NEP) cooled 6 melts of about 100 atoms (starting temperature 1200 K) at 0.7 K/ps, under 0.3 GPa, and another, PET-MAD, annealed them. VASP, in r²SCAN+rVV10 without spin, then relaxed each glass's atoms and volume at 0 K. The melts were cooled under a load, which was chosen to bring six trial glasses near their measured densities. So fast a quench leaves more disorder than a real glass has, and the composition may really crystallise or unmix.", "cell": "Number 1 of 6. One cell's values scatter about the glass's.", "atoms_in_the_cell": {"As": 6, "Ga": 18, "Te": 76}, "structure": {"method": "A learned potential's quench, last relaxed in r²SCAN+rVV10 by our DFT code.", "cubic_cell_side_angstrom": 15.078, "positions_angstrom": {"As": [[9.8, 10.31, 5.08], [0.46, 4.04, 0.52], [1.76, 11.78, 15.03], [0.12, 9.92, 0.39], [11.47, 0.13, 6.48], [13.66, 14.18, 13.87]], "Ga": [[3.48, 8.29, 13.2], [4.46, 8.43, 6.14], [12.35, 2.94, 13.92], [0.29, 1.65, 6.27], [2.39, 11.52, 8.32], [7.21, 1.82, 5.88], [5.4, 11.46, 2.03], [9.72, 12.55, 12.69], [7.69, 9.5, 14.64], [7.82, 13.56, 4.25], [9.27, 2.54, 0.28], [14.88, 13.18, 5.94], [2.45, 14.76, 12.66], [11.56, 9.04, 13.49], [9.22, 5.72, 13.02], [6.5, 0.24, 13.27], [3.15, 8.06, 9.54], [4.19, 1.81, 10.68]], "Te": [[9.89, 3.17, 12.84], [2.73, 5.21, 0.47], [1.17, 7.11, 2.89], [9.21, 9.91, 12.53], [7.53, 13.55, 11.51], [4.61, 10.97, 7.08], [14.61, 9.36, 3.57], [5.7, 9.12, 9.51], [12.69, 10.76, 0.05], [4.06, 10.72, 12.3], [4.06, 14.16, 10.55], [2.1, 2.28, 12.25], [8.6, 3.18, 7.88], [9.2, 6.6, 10.61], [14.11, 5.82, 1.71], [6.83, 9.63, 3.37], [1.88, 14.03, 8.85], [9.85, 13.45, 8.32], [5.77, 3.86, 5.02], [6.54, 5.35, 13.65], [10.78, 6.84, 14.84], [1.57, 3.6, 5.07], [5.67, 2.35, 2.08], [8.78, 8.13, 1.5], [3.94, 2.36, 8.12], [11.4, 6.22, 7.7], [14.42, 6.42, 9.39], [6.36, 6.42, 10.83], [5.8, 0.14, 7.33], [8.96, 0.82, 4.26], [6.5, 2.4, 11.74], [10.61, 4.28, 3.82], [5.51, 4.75, 7.72], [0.88, 13.31, 1.96], [2.11, 1.44, 3.32], [5.53, 7.75, 14.84], [11.18, 8.32, 3.86], [2.01, 14.76, 5.66], [0.34, 10.79, 6.92], [11.82, 12.86, 11.14], [4.29, 14.58, 14.54], [3.16, 10.11, 1.67], [0.49, 13.03, 12.45], [10.32, 13.85, 14.88], [11.24, 2.2, 8.09], [7.58, 12.84, 6.81], [11.73, 11.64, 6.14], [3.22, 6.3, 11.46], [2.31, 7.43, 7.2], [13.22, 8.93, 11.47], [1.92, 10.59, 4.38], [0.88, 8.17, 13.65], [13.23, 4.07, 4.78], [13.5, 14.19, 7.97], [7.55, 4.27, 1.38], [9.27, 5.44, 6.07], [4.82, 7.63, 3.72], [6.77, 7.75, 7.32], [12.76, 4.78, 10.81], [8.97, 0.47, 9.97], [7.98, 0.19, 0.46], [9.3, 11.79, 2.95], [6.32, 11.67, 14.66], [0.15, 0.43, 0.45], [13.29, 1.28, 4.6], [11.7, 10.46, 9.78], [13.32, 1.15, 12.29], [13.05, 7.72, 5.79], [1.17, 4.48, 8.37], [14.82, 2.11, 8.74], [1.88, 10.17, 10.51], [13.86, 5.1, 13.45], [5.32, 13.59, 3.45], [3.7, 2.59, 14.89], [13.3, 12.57, 3.91], [11.66, 2.4, 1.3]]}}, "density": {"method": "The volume that VASP's r²SCAN+rVV10 gave after the learned potential's quench.", "known_error": "It was about 4% under the measured density in 32 chalcogenide glasses and films.", "g_per_cm3": 5.52}, "thermal_conductivity": {"method": "Calculated by the harmonic theory of Allen and Feldman, in r²SCAN+rVV10 without spin, by our plane-wave PAW DFT code. That relaxed the cell's atoms again at its volume, to 0.003 eV/Å, and found its force constants by perturbation theory, at 420 eV and Γ. They were interpolated to 4×4×4 wavevectors, with the long-ranged forces of the Born charges. A mode's diffusivity sums its couplings to the others by the heat flux, and we gave that sum's delta function a Gaussian's standard deviation of 0.29 meV, which is four spacings of the lower half of the modes. The modes have Bose–Einstein statistics, and the structure is frozen at every temperature. Anharmonicity, the long free paths of sound waves, any electrons' heat and a film's interfaces are left out.", "known_error": "It usually reads low, and it failed its check on changes. For about 35 chalcogenide glasses and films at room temperature, it gave a median of about 0.75 of the measured value, and 0.6 to 1.15 for eight in ten. Most bulk selenides read about 0.7, as did Ge₂Sb₂Te₅, the best-measured film, while one laboratory's films and two Te-rich glasses mostly read high. It followed the changes among bulk Ge–Ga–Se glasses, but among like tellurides it did worse than assuming none. Other temperatures are unchecked, and many such glasses soften or crystallise below 600 K.", "at_300_k_w_per_m_k": 0.13, "along_x_y_and_z_at_300_k_w_per_m_k": [0.137, 0.124, 0.128], "by_temperature_w_per_m_k": {"100 K": 0.122, "150 K": 0.127, "200 K": 0.128, "250 K": 0.129, "300 K": 0.13, "400 K": 0.13, "500 K": 0.13, "600 K": 0.13}}, "dielectric_response": {"method": "Perturbation theory in r²SCAN+rVV10 by our DFT code, on one shifted k-point, with the ions' part from the harmonic modes at Γ. One soft mode can dominate that part in a cell.", "known_error": "These weren't checked against measurements, and defect levels in a quenched cell's gap can inflate them. In 99 chalcogenide cells the electronic constant was a median 6% above that of a method in VASP, and the static one 9%. In this cell, the program warned that the k-points may be too few for this response.", "electronic_dielectric_constant": 16.3, "static_dielectric_constant": 35.3, "mean_born_charges_e": {"As": 1.65, "Ga": 2.39, "Te": -0.7}}, "run_times": ["r²SCAN+rVV10 relaxation, perturbation theory with a field and Allen–Feldman sums in our DFT code (100 atoms): 4,632 s on 16 vCPUs (AMD EPYC)."]}